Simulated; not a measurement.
{"formula": "CuGaSe2", "space_group": "I-42d", "property": "relaxed structure and ground state", "method": {"name": "BEEF-vdW", "program": "VASP 6.6.1", "in_general": "The crystal is relaxed with density functional theory in VASP, a plane-wave PAW code, using BEEF-vdW, a nonlocal van der Waals functional that was trained on molecules, solids and surfaces, with spin. DFT starts from a learned potential's guess (PET-MAD or PET-OMat) where that lies near the starting structure, and from the starting structure too where the guess goes far. A few collinear magnetic orders are tried wherever a moment survives, and the relaxation keeps the starting symmetry unless such an order lowers it. All this is at 0 K, for perfectly ordered crystals, without zero-point energy, spin–orbit coupling or a Hubbard U. VASP gives the energies, forces and stresses, and our own optimiser moves the atoms and the cell, with the stress corrected for the finite cutoff."}, "structure": {"cell": {"a": 5.733, "c": 11.342}, "sites": [["Cu", "4a", 0, 0, 0], ["Ga", "4b", 0, 0, 0.5], ["Se", "8d", 0.2464, 0.25, 0.125]], "relaxed_in": "BEEF-vdW", "starting_structure": "a measured one from the Crystallography Open Database", "before_relaxation": {"space_group": "I-42d", "cell": {"a": 5.619, "c": 11.026}, "sites": [["Cu", "4a", 0, 0, 0], ["Ga", "4b", 0, 0, 0.5], ["Se", "8d", 0.2506, 0.25, 0.125]]}}, "values": {"volume_Å3_per_atom": 23.3, "density_g_per_cm3": 5.19, "formation_energy_eV_per_atom": -0.476, "band_gap_eV": 0.0, "magnetic_order": "none"}, "measured": ["Measured at 293 K: a = 5.619 Å and c = 11.026 Å (Souilah et al., Journal of Solid State Chemistry, 2010; COD 1563485). The relaxed volume is 7.1% larger. In the measured cell, the relaxed fractional coordinates put every atom within 0.03 Å of its measured place."], "notes_on_the_results": {"notes": ["Relaxed CuGaSe₂: space group I-42d, 8 atoms in the primitive cell, 23.30 Å³ per atom, 5.19 g/cm³", "Neighbours: Cu has 4 Se at 2.46 Å [CuSe₄ tetrahedron]. Ga has 4 Se at 2.49 Å [GaSe₄ tetrahedron]. Se has 2 Cu at 2.46 Å and 2 Ga at 2.49 Å.", "Formation energy: −0.476 eV per atom, from fcc Cu (space group Fm-3m), α-Ga (space group Cmce) and trigonal Se (space group P3_121).", "Magnetism: no moments. No lower state came from starting with parallel spins.", "Band gap (BEEF-vdW): none, or under 0.05 eV, as the valence and conduction bands touch or nearly do. They are at most 0.01 eV apart, and the search goes no further. The density of states at the Fermi level, averaged over about 0.1 eV, is under 0.02 per eV per atom."]}, "run_times": {"this_calculation": ["VASP, BEEF-vdW single point, 4 runs (8 atoms): from 29 s (32 k-points, spin-polarised, light settings) to 75 s (245 k-points) on 16 vCPUs, summing to 3.4 min.", "The learned potential PET-OMat, finite-difference Hessian to precondition DFT's relaxation (8 atoms): 9 s on 4 vCPUs (AMD EPYC).", "VASP, BEEF-vdW relaxation (8 atoms, 147 k-points, 3 steps): 83 s on 16 vCPUs (AMD EPYC).", "VASP, BEEF-vdW single point with band energies, 2 runs (8 atoms, 245 k-points): 76 s (bands at 15 k-points) and 5.2 min (bands at 258 k-points) on 16 vCPUs (AMD EPYC).", "Together these used 3.0 vCPU-hours."]}}